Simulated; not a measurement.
{"formula": "Sr3Ni2Al7", "space_group": "R-3m", "property": "electric field gradients and quadrupole couplings", "method": {"name": "r²SCAN", "program": "our DFT code", "known_error": "In our tests on 74 crystals, 83 quadrupole couplings of various elements lay typically 10% from the measured ones, and within 25% four times in five, though small ones can be far off."}, "notes": ["The gradients are for atoms at rest. Vzz is the tensor's principal value of largest size. A coupling is the size of eQVzz/h, for the isotope's tabulated quadrupole moment Q (Stone, IAEA, INDC(NDS)-0833, 2021). A site's number counts its element's sites in the structure's order.", "The gradient at Ni is less sure than the known error says. In our repeats of gradients over 0.3 × 10²¹ V/m² that passed our other checks, our DFT code's and VASP's sizes differed by over a quarter at 17 of 48 sites of Ni and 12 of 44 of Ir, against 4% of all others."], "caution": "Some of these results are doubtful; see the notes after them.", "structure": {"cell": {"a": 5.721, "c": 25.821}, "sites": [["Sr", "3a", 0, 0, 0], ["Sr", "6c", 0, 0, 0.1451], ["Ni", "6c", 0, 0, 0.3347], ["Al", "3b", 0, 0, 0.5], ["Al", "18h", 0.1663, 0.8337, 0.262]], "relaxed_in": "r²SCAN", "starting_structure": "a calculated one from the Alexandria database"}, "values": {"sites": {"Sr1": {"Vzz_1e21_V_per_m2": 8.72, "asymmetry": 0.0, "isotope": "87Sr", "quadrupole_coupling_size_MHz": 64.3, "highest_NQR_line_MHz": 10.7}, "Sr2": {"Vzz_1e21_V_per_m2": -1.16, "asymmetry": 0.0, "isotope": "87Sr", "quadrupole_coupling_size_MHz": 8.53, "highest_NQR_line_MHz": 1.42}, "Ni": {"Vzz_1e21_V_per_m2": 0.64, "asymmetry": 0.0, "isotope": "61Ni", "quadrupole_coupling_size_MHz": 2.49, "highest_NQR_line_MHz": 1.25}, "Al1": {"Vzz_1e21_V_per_m2": 1.19, "asymmetry": 0.0, "Vzz_axis": "along c", "isotope": "27Al", "quadrupole_coupling_size_MHz": 4.23, "highest_NQR_line_MHz": 1.27}, "Al2": {"Vzz_1e21_V_per_m2": -1.24, "asymmetry": 0.64, "Vzz_axis": "at 31° to its shortest bond (to Ni)", "isotope": "27Al", "quadrupole_coupling_size_MHz": 4.4, "highest_NQR_line_MHz": 1.24}}}, "ground_state": {"method": "r²SCAN", "program": "our DFT code", "energy_above_hull_meV_per_atom": 89, "magnetic_order": "none"}, "notes_on_the_results": {"notes": ["By Löwdin's projections, Al1's p orbital along the axis of Vzz holds 0.61 electrons, and the two across it 0.75 each on average; Al2's p orbital along the axis of Vzz holds 0.82 electrons, and the two across it 0.72 each on average. These counts move charge from anions to cations, so they compare only between sites with like neighbours, and to about 0.03 electron. In our tests an imbalance of under 0.2 electron followed the gradient poorly.", "At Sr1, Sr2 and Ni, a coarser mesh of k-points may change the gradient by up to a quarter, or by 0.04 × 10²¹ V/m² where it is small."]}, "run_times": {"this_property": ["Our DFT code, r²SCAN single point with electric field gradients (12 atoms, 864 k-points): 9 s on 16 vCPUs (AMD EPYC).", "Our DFT code, r²SCAN single point with electric field gradients (12 atoms, 392 k-points): 17 s on 4 vCPUs (AMD EPYC).", "Our DFT code, r²SCAN single point (12 atoms, 392 k-points): 23 s on 4 vCPUs (AMD EPYC).", "Together these used 5.1 vCPU-minutes."]}}